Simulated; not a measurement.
{"formula": "ZnAs", "space_group": "Cm", "property": "optical response and colour of a metal", "method": {"name": "r²SCAN", "program": "dft", "known_error": "In our tests on 21 metals, its reflectance near 633 nm missed the measured one by 4 percentage points in the median, but by 19 to 28 in copper, TiN and AuAl₂, and in an earlier test by 38 in VN."}, "notes": ["The spectrum is that of independent particles, without local fields or spin–orbit coupling. The free electrons' damping isn't calculated, but taken as 0.1 eV. The transitions between bands are smeared by 0.1 eV, and their lifetimes, which would smooth peaks and dips, are left out.", "The lowest plasmon is taken as the first energy at which ε₁ rises through zero with an ε₂ under 2, or under 5 if that zero is sharp. The strongest peak of energy loss can lie far higher. Over 8 eV ε₁ often grazes zero, so the plasmon can be many eV wide, and another zero could have counted. Its energy hasn't been tested against measurement."], "values": {"unscreened_plasma_energy_of_free_electrons_eV": 1.71, "least_unscreened_plasma_energy_over_polarisations_eV": 0.81, "polarisation_of_plasmon_and_onset": "in the direction in which the crystal conducts best", "lowest_plasmon_eV": 15.34, "interband_onset_eV": 0.56, "reflectance_percent": {"450 nm": 44, "550 nm": 45, "633 nm": 41, "650 nm": 41}, "permittivity_at_633_nm": {"ε1": 21, "ε2": 9.6}, "interband_ε2": {"0.5 eV": 2.1, "0.75 eV": 3.2, "1 eV": 4.1, "1.25 eV": 5.0, "1.5 eV": 6.0, "2 eV": 11, "3 eV": 12, "5 eV": 11}, "colour_CIELAB": {"L*": 72, "a*": -3, "b*": 0, "C*": 3}, "sunlight_absorbed_by_an_opaque_piece_percent": 61, "daylight_through_a_10_nm_film_percent": 32, "width_of_hyperbolic_range_eV": 0.11, "absorption_of_a_small_sphere_in_water_um2_per_um3": {"400 to 700 nm": 6.8, "700 to 1350 nm": 2.0}, "mean_interband_ε2_from_800_to_2500_nm": 4.2}, "structure": {"cell": {"a": 7.262, "b": 4.221, "c": 5.905, "beta": 114.36}, "sites": [["Zn", "2a", 0, 0, 0], ["Zn", "2a", 0.0356, 0, 0.5199], ["As", "2a", 0.3294, 0, 0.9617], ["As", "2a", 0.344, 0, 0.4048]], "relaxed_in": "r²SCAN", "starting_structure": "a calculated one from the Alexandria database"}, "ground_state": {"method": "r²SCAN", "program": "dft", "energy_above_hull_meV_per_atom": 70, "magnetic_order": "none"}, "notes_on_the_results": {"notes": ["A reflectance is a flat surface's at normal incidence, and the colour is that of its mirror reflection in daylight. They and ε are means over polarisations. The film is free-standing, and the sunlight is AM1.5G. The sphere is far smaller than the wavelength, and a value for a range is a mean over photon energy.", "The crystal is so anisotropic that the film is calculated from the whole tensor of ε, and not from its mean. The film's value is the daylight that passes through flat grains which are much wider than the wavelength, averaged over all their orientations, for unpolarised light that falls face on. A single crystal 10 nm thick would pass 26 to 44%, depending on its orientation. A film whose grains are far smaller than its thickness would pass 25%, by Bruggeman's effective medium. We haven't tested either model of the grains against a measured film, and grains of a size between them can give a value outside both.", "The free electrons' plasma energy is 1.71 eV (2.4 at 5° from c, 1.6 along b and 0.8 nearly perpendicular to the bc plane). The plasmon is given for light polarised in the direction in which the crystal conducts best. That polarisation's ε₁ first rises through zero at 0.48 eV, but with an ε₂ of 5.5 that is too damped to count as a plasmon. The lowest zero that is sharp, or has little loss, is the plasmon at 15.34 eV.", "Up to 8 eV, the mean ε₂ of the transitions between bands has local peaks of 25 at 2.3 eV and 23 at 4.3 eV. For light polarised in the direction in which the crystal conducts best, the ε₂ of the transitions between bands first reaches 1 at 0.56 eV. A clear window, in which it stays under 1 just above the plasmon, is looked for only where the plasmon lies under 5 eV.", "At 633 nm, by axis, ε is 13 + 5.6i nearly perpendicular to the bc plane, 13 + 7.2i along b and 37 + 16i at 5° from c. Depending on the polarisation, the reflectance runs from 34 to 54%, a contrast of 20 points.", "The absorption of a small sphere of it in water has no strong, clear peak between 0.5 and 5 eV, but rises to 47 μm² per μm³ by 5 eV. The sphere's plasmon needs ε₁ near −3.5 and a small ε₂.", "From 0.3 eV, the lowest energy that is looked at, to 0.41 eV the crystal is hyperbolic: ε₁ is negative for one polarisation and positive for another, and in both larger in size than ε₂. The loss matters least at 0.30 eV, where ε is −33 + 19i at 6° from c and 8.9 + 2.8i nearly perpendicular to the bc plane. Its upper end is set by the negative ε₁, and just beyond it ε is −7.0 + 7.7i at 8° from c.", "The remaining notes are on the crystal's structure and ground state.", "The crystal's relaxation began in space group P1 with 4 atoms in the primitive cell, and ended within 0.03 Å of the higher symmetry of space group Cm.", "Another structure of this formula, a measured one (COD 4340532) in space group Pbca, lies 46 meV per atom below the crystal."]}, "run_times": {"this_property": ["r²SCAN single point with independent-particle optics (4 atoms, 770 k-points, 385-point k-mesh for the optics, 53 bands, k·p interpolation between the k-points): 98 s on 4 vCPUs (Intel Xeon)."]}}